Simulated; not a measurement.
{"defect": "a vacancy of Ga", "passivant": "3 H", "place": "4.2 Å into the Al₀.₂₅Ga₀.₇₅N from interface 1, the Ga face, (0001), of GaN under Al₀.₂₅Ga₀.₇₅N", "stack": "Al₀.₂₅Ga₀.₇₅N on GaN(0001)", "series": ["H at one Ga vacancy (at Ga223, a vacancy of Ga) in a stack of Al₀.₂₅Ga₀.₇₅N on GaN(0001), by the number of passivating atoms"], "model": "The clean cell has 320 atoms and is 12.7 × 11.0 Å in the plane. It repeats 13 Å of GaN and 13 Å of Al₀.₂₅Ga₀.₇₅N, with no vacuum. The cell is a coherent (0001) superlattice of 13 Å of GaN and 13 Å of Al₀.₂₅Ga₀.₇₅N, with GaN's r²SCAN lattice constant in the plane (a = 3.184 Å). The Al₀.₂₅Ga₀.₇₅N is stretched by 0.7%. An alloy is ordered, so that each site's four neighbours have their sublattice's mean composition, and its band edges differ somewhat from a random one's. The stack has no carriers to screen its interfaces' polarisation charges, so each layer has a field, and there is no electron gas. It was built from the ideal lattices, and r²SCAN relaxed its atoms and its period.", "method": "Plane-wave PAW DFT in our DFT code, with waves that fade out about a cutoff of 510 eV and end at 561, the one k-point (¼, ¼, ¼) and 0.01 eV of Gaussian smearing. The meta-GGA r²SCAN and the screened hybrid HSE06 each relaxed all the atoms, at a fixed lattice. The learned potential PET-MAD, which knows no charge, relaxed 86 starts of the bare defect and 62 with the passivant, and proposed their forms. Rough neutral single points, and then the relaxed states' orbitals, suggested which charges could be stable with the Fermi level between about -0.2 and 3.5 eV on HSE06's scale below. No charge past ±4 was tried, nor past ±2 in a cell that differs from the clean one only by an O atom or an added H. This case is an exception, as its search went on to +6. r²SCAN relaxed the likeliest forms, and any that were built by rule, with the charge +4, +3, +2, +1, 0, −1, −2 or −3 when bare and +6, +3, +2, +1 or 0 with the passivant. In each charge that the bare defect or the passivated one held, it also relaxed any new form among the lowest two that another learned potential found from those forms and 32 or more distortions. For the bare and the passivated defect that search had two rounds, whose starts and forms are counted together, repeats included. The second had more and other distortions, and handed up to twice as many forms to r²SCAN. HSE06 relaxed the lowest of them, and further starts. Each charge's lowest state was then solved again with a free spin and a search for lower electronic states. A charge counts only if it stays at the defect, and its periodic images are removed by this study's own solution of Komsa and Pasquarello's model for layered dielectrics. The single points are only of the charges that HSE06 holds. So small a cell can't show a shallow level. A layer's band edges are calculated apart, in the same functional on a k-mesh, and lined up by the potential at its inner atoms. They are the bulk material's, and lack a thin layer's confinement, though a monolayer's are those of the lone sheet. A crystal's have r²SCAN's shift from spin–orbit coupling, which nothing else has, and a glass's lie in the tails of its bands. No energy has vibrations or temperature.", "known_errors": "Against 10 measured activation energies of H₂'s reaction with dangling bonds and of the H's loss, with zero-point terms, HSE06 was 0.35 eV off on average (16% of their size). That missed our marks, but beat predicting no change between like cases. The others' mean misses were: HISS 0.36 eV (17%), r²SCAN 0.39 eV (18%). At the Si and Ge of a channel, its barriers counted from H₂ in the gas were on average 0.33 eV too low (21%), and its energies to free an H atom 0.48 eV too high (18%). Some of the measured barriers count from H₂ dissolved in the oxide, which could move that first error by 0.1 eV (6%) either way. Those are all in Si, SiGe, SiC or SiO₂, and no other material's, passivant's or step's energy was checked. r²SCAN's anharmonic X–H stretches were on average 2.6% from 12 measured ones, some of them on free surfaces. That failed our check, as it did no better between like cases than predicting no change. Against 10 measured levels of dangling bonds at Si and SiC under SiO₂, HSE06 was 0.58 eV off on average (28% of the gap). That failed our check, as it did no better between like cases than predicting no change. On Si its +1/0 levels were on average 0.31 eV too low (28%), and its 0/−1 levels 0.13 eV too high (12%). On SiC those of a C adatom over a second-layer C, which may not be the measured centre, were 2.01 eV too high (62%). Against 46 measured levels of main-group defects in bulk crystals, placed in the middle of such stacks' channels, HSE06 gave a value for 43, and was 0.13 eV off on average (7% of the gap). That missed our marks, but beat predicting no change between like cases. Against 24 measured levels of transition metals placed likewise, HSE06 was 0.18 eV off on average (13% of the gap). That passed our check. Against 7 measured valence offsets of heterojunctions, HSE06 was 0.12 eV off on average (23% of their size). That missed our marks, but beat predicting no change between like cases. HSE06's isotropic hyperfine couplings were a median of 22% from 9 measured ones. That missed our marks, but beat predicting no change between like cases. A 4×4 k-mesh moved r²SCAN's formation energies of seven defects by up to 0.03 eV (about 1%) in a stack on Si that is 12 Å wide, and a Si vacancy's by 0.18 eV (about 5%) in one of 11 Å. The search for forms had one round unless the method says two, and it can miss a lower one, above all in a glass. After one round, a harder search put some charge over 0.1 eV lower in r²SCAN in 18 of 70 random defects, by 0.55 eV on average (19% of those formation energies) and up to 1.3. After two, a third round did so in 8 of 50 others, by 0.47 eV on average (23% of those formation energies) and up to 1.0. A state with fewer than two unpaired electrons had our DFT code's light search for lower electronic states, and its standard one lowered none of 180 such states. In 139 defects, VASP's r²SCAN levels on the same structures differed by 0.02 eV on average (0.8% of the first layer's HSE06 gap). In 73 cases drawn at random, a wider search from another seed found a passivated form over 0.1 eV lower in r²SCAN for 21, by up to 3.44 eV (74% of its binding energy). In 69 cases, VASP's r²SCAN binding energy on the same structures differed by 0.03 eV on average (0.5%).", "notes": ["The lone interstitial: In HSE06's charge +1 it brings the new bonds N166–Ga214, Ga214–H321 and N230–H321. In HSE06's charge −1 it brings the new bonds Al210–H321, Ga214–H321 and Ga218–H321.", "Bare: In HSE06's charge +4, +3 and +2 a neighbouring N has moved into the vacant site and left its own, which makes another defect. So a level between such a charge and another joins two different defects.", "Bare: HSE06's charge +1 has opposed spins, and is a broken-symmetry state."], "conventions": "Edges, levels and orbitals count from each functional's own valence edge of GaN, where that layer comes nearest to the bare defect, though a lone interstitial inside that layer counts from the edge at its own place. A built-in field makes that edge vary with depth, which moves any energy that changes the charge. A binding energy is what it takes to remove the passivant, and a reaction energy is negative where passivation gives energy off. An energy at an edge or at mid-gap has the Fermi level there in GaN, and each defect in its lowest held charge. Atoms keep their numbers in the clean stack, added ones follow those, and z runs across the layers. Each near atom is at its periodic image nearest the defect, so a bond may cross the cell's edge. An IAO charge is an atom's charge in our DFT code's intrinsic atomic orbitals.", "band_edges_eV": {"HSE06": {"GaN": {"valence": 0.0, "conduction": 3.21}, "Al₀.₂₅Ga₀.₇₅N": {"valence": -0.18, "conduction": 3.54}}, "HISS": {"GaN": {"valence": 0.0, "conduction": 4.06}, "Al₀.₂₅Ga₀.₇₅N": {"valence": -0.2, "conduction": 4.4}}, "TASK": {"GaN": {"valence": 0.0, "conduction": 3.11}, "Al₀.₂₅Ga₀.₇₅N": {"valence": -0.18, "conduction": 3.49}}, "r²SCAN": {"GaN": {"valence": 0.0, "conduction": 2.36}, "Al₀.₂₅Ga₀.₇₅N": {"valence": -0.17, "conduction": 2.72}}, "G₀W₀ from HSE06, in the bulk crystal, on HSE06's scale, with no like correction to the defect's levels": {"known_error": "G₀W₀'s edges aren't shown to be better than the hybrids'. It has no vertex terms or vibrations, its gap of Si is 1.41 eV, or 26% over the 1.12 measured at room temperature, and a start from r²SCAN made seven crystals' gaps 6 to 15% narrower.", "GaN": {"valence": -0.8, "conduction": 3.11}, "Al₀.₂₅Ga₀.₇₅N": {"valence": -1.01, "conduction": 3.47}}}, "binding_energy_eV": {"against 3 free H atoms": {"with both in charge +1": {"HSE06": 13.99, "HISS": 14.04, "r²SCAN": 13.84}, "with both in charge 0": {"HSE06": 14.18, "HISS": 14.49, "r²SCAN": 13.84}, "at the valence edge": {"HSE06": 12.19, "HISS": 11.74, "r²SCAN": 13.7}, "at mid-gap": {"HSE06": 13.97, "HISS": 14.15, "r²SCAN": 13.6}, "at the conduction edge": {"HSE06": 9.89, "HISS": 8.88, "r²SCAN": 10.69}}, "against 3 separate atoms of interstitial H, as found at one place 5.0 Å into the Al₀.₂₅Ga₀.₇₅N": {"at the valence edge, where HSE06 gives that the charge +1": {"HSE06": 3.33, "r²SCAN": 6.46}, "at mid-gap, where HSE06 gives that the charge +1": {"HSE06": 9.94, "r²SCAN": 9.9}, "at the conduction edge, where HSE06 gives that the charge −1": {"HSE06": 8.36, "r²SCAN": 9.68}}}, "reaction_energy_at_mid-gap_eV": {"exchanging atoms with H₂ molecules": {"HSE06": -7.18, "HISS": -7.36, "r²SCAN": -6.59}}, "effect on the gap of GaN": {"bare, it has a deep level in the gap, though the search didn't reach charge +5, which may be lower; with the passivant, it has a deep level in the gap": ["HSE06", "HISS", "r²SCAN"], "bare, it has a deep level in the gap, though the search didn't reach charge +5, which may be lower; with the passivant, it is neutral across the gap": ["TASK"]}, "lowest_held_charges_as_the_Fermi_level_rises_through_that_gap": {"bare": {"HSE06": ["+4", "+3", "0", "−1", "−2", "−3"], "HISS": ["+4", "+3", "+1", "0", "−1", "−2", "−3"], "TASK": ["+3", "0", "−1", "−2", "−3"], "r²SCAN": ["+3", "0", "−1", "−2", "−3"]}, "passivated": {"HSE06": ["+1", "0"], "HISS": ["+1", "0"], "TASK": ["0"], "r²SCAN": ["+1", "0"]}}, "charge_transition_levels_eV": {"bare": {"+4/+3": {"HSE06": 0.07, "HISS": 0.52, "TASK": -0.47, "r²SCAN": -0.43}, "+3/+2, which are never the lowest together in HSE06": {"HSE06": 1.06, "HISS": 1.39, "TASK": 0.53, "r²SCAN": 0.45}, "+3/0": {"HSE06": 0.81, "HISS": 1.07, "TASK": 0.08, "r²SCAN": 0.05}, "+2/+1, which are never the lowest together in HSE06": {"HSE06": 0.67, "HISS": 0.39, "TASK": -0.31, "r²SCAN": -0.31}, "+1/0, which are never the lowest together in HSE06": {"HSE06": 0.69, "HISS": 1.43, "TASK": 0.02, "r²SCAN": 0.02}, "0/−1": {"HSE06": 1.4, "HISS": 1.69, "TASK": 0.88, "r²SCAN": 0.94}, "−1/−2": {"HSE06": 1.76, "HISS": 2.2, "TASK": 1.27, "r²SCAN": 1.31}, "−2/−3": {"HSE06": 2.18, "HISS": 2.67, "TASK": 1.68, "r²SCAN": 1.69}}, "passivated": {"+1/0": {"HSE06": 0.5, "HISS": 0.98, "TASK": -0.01, "r²SCAN": 0.02}}}, "agreement_of_the_functionals": {"spread_of_the_binding_energy_at_mid-gap": "0.55 eV, or 4% of HSE06's binding energy", "all_give_the_reaction_with_the_elements_one_sign": true}, "bare_at_mid-gap_in_HSE06": [{"charge": "−1", "net_spin_moment_mu_B": 2, "atoms": [{"atom": "N195", "bonds_angstrom": {"Al179": 1.888, "Ga215": 1.924, "Ga219": 1.926}, "bond_angles_degrees": [116.1, 116.2, 116.3], "iao_charge": -0.64, "iao_charge_in_the_clean_stack": -0.91}, {"atom": "N204", "bonds_angstrom": {"Al212": 1.808, "Ga216": 1.865, "Ga188": 1.871}, "bond_angles_degrees": [109.5, 113.1, 117.0], "iao_charge": -0.97, "iao_charge_in_the_clean_stack": -0.91}, {"atom": "N198", "bonds_angstrom": {"Al210": 1.807, "Ga218": 1.867, "Ga182": 1.872}, "bond_angles_degrees": [109.4, 113.2, 116.9], "iao_charge": -0.97, "iao_charge_in_the_clean_stack": -0.91}, {"atom": "N239", "bonds_angstrom": {"Al243": 1.886, "Ga246": 1.934, "Ga252": 1.934}, "bond_angles_degrees": [115.7, 117.6, 117.6], "iao_charge": -0.64, "iao_charge_in_the_clean_stack": -0.91}], "distances_across_the_defect_angstrom": {"N198–N239": 3.47, "N204–N239": 3.47, "N195–N198": 3.5, "N195–N204": 3.51, "N204–N198": 3.52, "N195–N239": 3.59}, "largest_move_of_a_host_atom_angstrom": {"within 5 Å": 0.25, "beyond": 0.02}, "hirshfeld_spins": {"N195": 0.73, "N239": 0.72}, "hyperfine_couplings_MHz": [{"atom": "N195", "isotope": "N-14", "isotropic": 17.3, "principal_values": [-1.8, -1.7, 55.2]}, {"atom": "N239", "isotope": "N-14", "isotropic": 17.3, "principal_values": [-1.6, -1.5, 55.1]}, {"atom": "N198", "isotope": "N-14", "isotropic": 3.9, "principal_values": [1.9, 2.1, 7.7]}, {"atom": "N204", "isotope": "N-14", "isotropic": 3.9, "principal_values": [1.8, 2.1, 7.6]}], "localised_orbitals": [{"eV": 0.48, "spin": "up", "filling": 1.0, "share_on_the_near_atoms": 0.72, "largest_shares": {"N204": 0.29, "N198": 0.29}}, {"eV": 0.5, "spin": "down", "filling": 1.0, "share_on_the_near_atoms": 0.74, "largest_shares": {"N198": 0.27, "N204": 0.26, "N239": 0.05, "N195": 0.05}}, {"eV": 0.82, "spin": "up", "filling": 1.0, "share_on_the_near_atoms": 0.78, "largest_shares": {"N204": 0.33, "N198": 0.33}}, {"eV": 1.11, "spin": "down", "filling": 1.0, "share_on_the_near_atoms": 0.8, "largest_shares": {"N204": 0.34, "N198": 0.34}}, {"eV": 2.22, "spin": "down", "filling": 0.0, "share_on_the_near_atoms": 0.82, "largest_shares": {"N239": 0.38, "N195": 0.23, "N198": 0.06, "N204": 0.06}}, {"eV": 2.5, "spin": "down", "filling": 0.0, "share_on_the_near_atoms": 0.83, "largest_shares": {"N195": 0.44, "N239": 0.28}}], "included_correction_for_periodic_images_eV": 0.1}], "passivated_in_HSE06": [{"charge": "+1", "net_spin_moment_mu_B": 1, "atoms": [{"atom": "H321", "bonds_angstrom": {"N195": 1.012}, "iao_charge": 0.26}, {"atom": "H322", "bonds_angstrom": {"N204": 1.013}, "iao_charge": 0.26}, {"atom": "H323", "bonds_angstrom": {"N198": 1.013}, "iao_charge": 0.26}, {"atom": "N195", "bonds_angstrom": {"H321": 1.012, "Al179": 1.918, "Ga219": 1.962, "Ga215": 1.962}, "bond_angles_degrees": [104.5, 104.7, 109.1, 111.9, 112.9, 113.0], "iao_charge": -0.86, "iao_charge_in_the_clean_stack": -0.91}, {"atom": "N204", "bonds_angstrom": {"H322": 1.013, "Al212": 1.908, "Ga216": 1.963, "Ga188": 1.978}, "bond_angles_degrees": [104.5, 106.5, 107.8, 110.0, 112.1, 115.3], "iao_charge": -0.86, "iao_charge_in_the_clean_stack": -0.91}, {"atom": "N198", "bonds_angstrom": {"H323": 1.013, "Al210": 1.909, "Ga218": 1.964, "Ga182": 1.978}, "bond_angles_degrees": [104.6, 106.1, 107.9, 110.0, 112.1, 115.5], "iao_charge": -0.86, "iao_charge_in_the_clean_stack": -0.91}, {"atom": "N239", "bonds_angstrom": {"Al243": 1.915, "Ga246": 1.963, "Ga252": 1.963}, "bond_angles_degrees": [114.8, 116.6, 116.6], "iao_charge": -0.65, "iao_charge_in_the_clean_stack": -0.91}], "distances_across_the_defect_angstrom": {"N195–N204": 3.41, "N195–N198": 3.41, "N204–N239": 3.46, "N198–N239": 3.46, "N195–N239": 3.48, "N204–N198": 3.48}, "new_bonds_angstrom": {"N195–H321": 1.01, "N198–H323": 1.01, "N204–H322": 1.01}, "largest_move_of_a_host_atom_angstrom": {"within 5 Å": 0.23, "beyond": 0.02}, "hirshfeld_spins": {"N239": 0.72}, "hyperfine_couplings_MHz": [{"atom": "Ga252", "isotope": "Ga-69", "isotropic": -101.1, "principal_values": [-102.2, -101.2, -100.0]}, {"atom": "N239", "isotope": "N-14", "isotropic": 27.0, "principal_values": [-10.8, -10.2, 102.1]}, {"atom": "Al243", "isotope": "Al-27", "isotropic": -29.4, "principal_values": [-31.2, -30.0, -27.0]}, {"atom": "H322", "isotope": "H-1", "isotropic": -0.2, "principal_values": [-5.6, -4.4, 9.5]}], "localised_orbitals": [{"eV": 1.17, "spin": "down", "filling": 0.0, "share_on_the_near_atoms": 0.8, "largest_shares": {"N239": 0.63}}], "included_correction_for_periodic_images_eV": 0.09}, {"charge": "0", "net_spin_moment_mu_B": 0, "atoms": [{"atom": "H321", "bonds_angstrom": {"N195": 1.017}, "iao_charge": 0.28}, {"atom": "H322", "bonds_angstrom": {"N204": 1.019}, "iao_charge": 0.28}, {"atom": "H323", "bonds_angstrom": {"N198": 1.019}, "iao_charge": 0.28}, {"atom": "N195", "bonds_angstrom": {"H321": 1.017, "Al179": 1.901, "Ga215": 1.957, "Ga219": 1.958}, "bond_angles_degrees": [101.4, 101.4, 111.5, 113.3, 113.3, 114.7], "iao_charge": -0.87, "iao_charge_in_the_clean_stack": -0.91}, {"atom": "N204", "bonds_angstrom": {"H322": 1.019, "Al212": 1.904, "Ga188": 1.957, "Ga216": 1.959}, "bond_angles_degrees": [102.2, 103.5, 110.4, 112.5, 112.5, 115.0], "iao_charge": -0.87, "iao_charge_in_the_clean_stack": -0.91}, {"atom": "N198", "bonds_angstrom": {"H323": 1.019, "Al210": 1.904, "Ga182": 1.958, "Ga218": 1.959}, "bond_angles_degrees": [102.2, 103.5, 110.4, 112.5, 112.5, 115.2], "iao_charge": -0.87, "iao_charge_in_the_clean_stack": -0.91}, {"atom": "N239", "bonds_angstrom": {"Al243": 1.851, "Ga252": 1.902, "Ga246": 1.902}, "bond_angles_degrees": [109.7, 111.5, 111.5], "iao_charge": -1.01, "iao_charge_in_the_clean_stack": -0.91}], "distances_across_the_defect_angstrom": {"N204–N239": 3.28, "N198–N239": 3.28, "N195–N239": 3.28, "N195–N204": 3.41, "N195–N198": 3.41, "N204–N198": 3.48}, "new_bonds_angstrom": {"N195–H321": 1.02, "N198–H323": 1.02, "N204–H322": 1.02}, "largest_move_of_a_host_atom_angstrom": {"within 5 Å": 0.14, "beyond": 0.02}, "localised_orbitals": [{"eV": -0.01, "spin": "both", "filling": 1.0, "share_on_the_near_atoms": 0.54, "largest_shares": {"N239": 0.4}}], "included_correction_for_periodic_images_eV": 0.0, "near_atoms_angstrom": {"H321": [-0.91, 0.53, -0.09], "H322": [0.93, 0.56, -0.03], "H323": [-0.02, -1.09, -0.03], "N195": [-1.69, 0.98, -0.57], "N204": [1.71, 1.02, -0.49], "N198": [-0.03, -2.0, -0.49], "N239": [-0.03, 0.02, 2.1], "N175": [-0.02, 0.01, -3.02], "Ga182": [0.0, -1.84, -2.44], "Ga188": [1.6, 0.92, -2.44], "Al179": [-1.59, 0.92, -2.46], "Ga215": [-3.22, -0.01, 0.16], "Ga219": [-1.6, 2.79, 0.16], "Ga246": [0.0, -1.8, 2.68], "Ga252": [1.55, 0.9, 2.68], "Al243": [-1.55, 0.89, 2.68], "Al210": [-1.63, -2.8, 0.16], "Al212": [1.62, 2.81, 0.16], "Ga216": [3.25, -0.01, 0.16], "Ga218": [1.63, -2.81, 0.16], "N226": [-1.59, -2.77, 2.03], "N228": [1.6, 2.76, 2.03], "N235": [-1.59, 2.72, 2.1]}}], "hydrogen's_vibrations_in_r²SCAN": {"charge": "0", "stretches_with_only_that_bond's_atoms_moving_per_cm": [{"bond": "N198–H323", "length_angstrom": 1.022, "with_H": {"harmonic": 3385, "anharmonic_fundamental": 3210}, "with_D": {"harmonic": 2473, "anharmonic_fundamental": 2380}}], "harmonic_modes_of_its_H_with_all_other_atoms_held_per_cm": [811, 821, 859, 980, 1019, 1036, 3268, 3277, 3318], "their_zero_point_energy_eV": {"H": 0.954, "D": 0.675}}, "higher_forms_with_the_passivant": {"charge +1": {"r²SCAN": [{"eV_higher": 0.04, "net_spin_moment_mu_B": 1, "new_bonds_angstrom": {"N198–H322": 1.02, "N204–H321": 1.02, "N239–H323": 1.02}}, {"eV_higher": 2.04, "net_spin_moment_mu_B": 1, "new_bonds_angstrom": {"N175–H323": 1.03, "Ga182–H323": 1.9, "N195–H322": 1.02, "N239–H321": 1.02}, "broken_bonds_angstrom": {"N175–Ga182": 2.63}}, {"eV_higher": 2.1, "net_spin_moment_mu_B": 1, "new_bonds_angstrom": {"N195–H321": 1.02, "N204–H322": 1.02, "N226–H323": 1.02, "Ga246–H323": 1.87}, "broken_bonds_angstrom": {"N226–Ga246": 2.65}}, {"eV_higher": 4.57, "net_spin_moment_mu_B": 1, "new_bonds_angstrom": {"N175–H322": 1.05, "N195–H321": 1.03, "N208–H323": 1.01, "Ga214–H323": 1.89}, "broken_bonds_angstrom": {"N208–Ga214": 2.86}}]}, "charge 0": {"r²SCAN": [{"eV_higher": 0.03, "net_spin_moment_mu_B": 0, "new_bonds_angstrom": {"N198–H322": 1.02, "N204–H321": 1.02, "N239–H323": 1.02}}, {"eV_higher": 2.57, "net_spin_moment_mu_B": 0, "new_bonds_angstrom": {"N175–H323": 1.04, "N204–H321": 1.03, "N239–H322": 1.03}, "broken_bonds_angstrom": {"N175–Ga182": 2.37}}, {"eV_higher": 4.86, "net_spin_moment_mu_B": 0, "new_bonds_angstrom": {"N175–H322": 1.06, "N206–H323": 1.03, "Ga215–H323": 1.89, "N239–H321": 1.03}, "broken_bonds_angstrom": {"N206–Ga215": 2.58}}]}}, "charges_tried_and_not_held_with_the_passivant": {"HSE06": {"+2": "a hole lay in the stack's own filled states, wholly or in part"}, "r²SCAN": {"+3": "a hole lay in the stack's own filled states, wholly or in part"}}, "run_times": ["r²SCAN relaxation in our DFT code, 56 runs (319 to 321 atoms): 90 to 1,110 s each on 16 vCPUs (AMD EPYC, AMD EPYC 9755, Intel Xeon, Intel Xeon 6975P-C, Intel Xeon Platinum 8488C).", "search of the defect's forms with the learned potential PET-MAD, 6 runs (319 to 322 atoms): 241 to 409 s each on 16 vCPUs (AMD EPYC, Intel Xeon).", "r²SCAN single point with a search for lower states in our DFT code, 15 runs (319 to 321 atoms): 120 to 683 s each on 32 vCPUs (AMD EPYC, Intel Xeon).", "r²SCAN rough single points on the proposed forms in our DFT code, 15 runs (319 to 322 atoms): 84 to 809 s each on 16 vCPUs (AMD EPYC, AMD EPYC 9755, Intel Xeon, Intel Xeon 6975P-C, Intel Xeon Platinum 8259CL, Intel Xeon Platinum 8488C).", "r²SCAN relaxation in our DFT code, 35 runs (319 to 321 atoms): 126 to 824 s each on 32 vCPUs (AMD EPYC, AMD EPYC 9755, Intel Xeon).", "relaxations with a learned potential, and not DFT, 25 runs (319 to 322 atoms): 7 to 21 s each on one shared H100.", "HSE06 relaxation in our DFT code, 11 runs (319 to 320 atoms): 226 to 1,849 s each on 32 vCPUs (AMD EPYC, Intel Xeon).", "HSE06 single point with a search for lower states in our DFT code, 4 runs (320 to 321 atoms): 48 to 52 s each on one H200.", "HSE06 single point with a search for lower states in our DFT code, 10 runs (319 to 322 atoms): 53 to 196 s each on one H100.", "HISS single point with a search for lower states in our DFT code, 10 runs (319 to 322 atoms): 68 to 215 s each on one H100.", "HISS single point with a search for lower states in our DFT code (320 atoms): 78 s on one H200.", "TASK single point with a search for lower states in our DFT code, 10 runs (319 to 322 atoms): 15 to 43 s each on one H100.", "TASK single point with a search for lower states in our DFT code (320 atoms): 158 s on 32 vCPUs (AMD EPYC).", "r²SCAN relaxation in our DFT code, 51 runs (320 to 322 atoms): 10 to 65 s each on one H100.", "r²SCAN single point with a search for lower states in our DFT code, 2 runs (322 atoms): 15 to 19 s each on one H100.", "HSE06 relaxation in our DFT code, 3 runs (322 atoms): 17 to 43 s each on one H100.", "r²SCAN displacements of hydrogen in our DFT code (322 atoms): 2,349 s on 16 vCPUs (AMD EPYC 9755).", "HSE06 relaxation in our DFT code, 6 runs (321 atoms): 16 to 29 s each on one H200."]}